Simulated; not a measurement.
{"formula": "SrSb2B4O12", "space_group": "C2/c", "property": "spin–orbit splittings at the band edges", "method": {"name": "r²SCAN with spin–orbit coupling", "program": "dft", "known_error": "In our tests on 11 semiconductors with no atom heavier than tellurium, r²SCAN's split-off energies were typically 5% under the measured ones (in Carrier and Wei, arXiv:cond-mat/0403409), while its gaps are usually too narrow, and its spin splittings have had only one test against measurement (Sakano et al., arXiv:1205.3005)."}, "notes": ["The bands, and so the gap, were made self-consistent with spin–orbit coupling, with no atom moved.", "The crystal has an inversion, which with time reversal keeps every level twofold, so no band's spins are split.", "Coordinates of k are in the reciprocal axes of the conventional cell.", "The remaining notes are on the crystal's structure and ground state.", "The gap in r²SCAN is typically 20 to 30% too narrow, by our tests."], "structure": {"cell": {"a": 6.787, "b": 11.693, "c": 11.272, "beta": 100.93}, "sites": [["Sr", "4e", 0, 0.5351, 0.25], ["Sb", "4c", 0.25, 0.25, 0], ["Sb", "4e", 0, 0.1944, 0.25], ["B", "8f", 0.1222, 0.0248, 0.8916], ["B", "8f", 0.1527, 0.1672, 0.6164], ["O", "8f", 0.0361, 0.2581, 0.576], ["O", "8f", 0.0773, 0.0569, 0.6206], ["O", "8f", 0.1468, 0.325, 0.3387], ["O", "8f", 0.1712, 0.0786, 0.3499], ["O", "8f", 0.2063, 0.1815, 0.1514], ["O", "8f", 0.2201, 0.4063, 0.0626]], "relaxed_in": "r²SCAN", "starting_structure": "a guess, made by putting other elements into another crystal's structure, and relaxing or resizing it with learned potentials"}, "values": {"r²SCAN_gap_without_the_coupling_eV": 4.29, "r²SCAN_gap_with_the_coupling_eV": 4.3, "valence_top_at": "zone-boundary point k = (0, 1, 0)", "conduction_bottom_at": "Γ", "valence_spin_splitting_meV": 0, "valence_spin_splitting_coefficient_α_eV_Å": 0, "conduction_spin_splitting_meV": 0, "conduction_spin_splitting_coefficient_α_eV_Å": 0}, "ground_state": {"method": "r²SCAN", "program": "dft", "energy_above_hull_meV_per_atom": 0, "magnetic_order": "none"}, "notes_on_the_results": {"notes": ["Without the coupling, neither edge is a threefold level that lies clear of the other bands, so no split-off energy is given."]}, "run_times": {"this_property": ["r²SCAN+SOC single point with band energies (38 atoms, 24 k-points, with a search for the band edges over many further k-points): 37 s on 16 vCPUs (AMD EPYC)."]}}